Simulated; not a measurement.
{"formula": "LaMg5Ru2", "space_group": "P4_2/ncm", "property": "Mössbauer parameters", "of": {"nucleus": "99Ru"}, "method": {"name": "r²SCAN", "program": "dft", "known_error": "In our tests its isomer shifts missed 11 measured ones by 0.06 mm/s on average, of a range of 1.9."}, "notes": ["The parameters are for atoms at rest. Velocities are for the γ ray of 89.4 keV. The coupling is eQVzz, for the excited level's tabulated quadrupole moment Q of +231 mb (Stone, IAEA, INDC(NDS)-0833, 2021).", "The isomer shift is against Ru metal, from the density at the nucleus by a straight line that is fitted to the measured shifts of 11 sites. Four of those are complex ions, which we calculated in salts of our own choice. We haven't compared this nucleus's calculated couplings with measured ones."], "structure": {"origin_choice": 2, "cell": {"a": 9.739, "c": 7.123}, "sites": [["La", "4e", 0.25, 0.25, 0.0957], ["Mg", "4c", 0, 0, 0.5], ["Mg", "16j", 0.0504, 0.7081, 0.6528], ["Ru", "8i", 0.0727, 0.0727, 0.1523]], "relaxed_in": "r²SCAN", "starting_structure": "a guess, made by putting other elements into another crystal's structure, and relaxing or resizing it with learned potentials"}, "values": {"sites": {"Ru": {"isomer_shift_mm_per_s": -0.38, "quadrupole_coupling_mm_per_s": 0.88, "Vzz_1e21_V_per_m2": 11.4, "asymmetry": 0.72, "Vzz_axis": "towards a neighbouring La"}}}, "ground_state": {"method": "r²SCAN", "program": "dft", "energy_above_hull_meV_per_atom": 24, "magnetic_order": "none"}, "notes_on_the_results": {"notes": ["By Löwdin's projections, Ru's d orbitals hold 8.02 electrons, and dxy + dx²−y² − (dxz + dyz)/2 − dz² is +0.12, with z along the axis of Vzz. These counts move charge from anions to cations, so they compare only between sites with like neighbours, and to about 0.03 electron. A positive imbalance makes Vzz more positive, but uneven p orbitals, which aren't counted, often outweigh it."]}, "run_times": {"this_property": ["r²SCAN single point with electric field gradients, 2 runs (32 atoms): 21 s (72 k-points) and 32 s (144 k-points) on 16 vCPUs (Intel Xeon).", "r²SCAN single point (32 atoms, 175 k-points): 51 s on 16 vCPUs (Intel Xeon).", "Together these used 28 vCPU-minutes."]}}